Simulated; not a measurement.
{"formula": "Zr3Pd2CuAl3", "space_group": "P-62m", "property": "electric field gradients and quadrupole couplings", "method": {"name": "r²SCAN", "program": "our DFT code", "known_error": "In our tests on 74 crystals, 83 quadrupole couplings of various elements lay typically 10% from the measured ones, and within 25% four times in five, though small ones can be far off."}, "notes": ["The gradients are for atoms at rest. Vzz is the tensor's principal value of largest size. A coupling is the size of eQVzz/h, for the isotope's tabulated quadrupole moment Q (Stone, IAEA, INDC(NDS)-0833, 2021).", "The gradient at Pd is what is left of large parts that cancel. In our repeats of gradients over 0.3 × 10²¹ V/m² that passed our other checks, our DFT code's and VASP's sizes differed by over a quarter at 3 of 36 sites of Pd and 12 of 55 of Pt."], "caution": "Some of these results are doubtful; see the notes after them.", "values": {"sites": {"Zr": {"Vzz_1e21_V_per_m2": 4.19, "asymmetry": 0.59, "isotope": "91Zr", "quadrupole_coupling_size_MHz": 17.8, "highest_NQR_line_MHz": 5.04}, "Pd": {"Vzz_1e21_V_per_m2": 7.64, "asymmetry": 0.0, "isotope": "105Pd", "quadrupole_coupling_size_MHz": 122, "highest_NQR_line_MHz": 36.6}, "Cu": {"Vzz_1e21_V_per_m2": 1.99, "asymmetry": 0.0, "Vzz_axis": "along c", "isotope": "63Cu", "quadrupole_coupling_size_MHz": 10.6, "highest_NQR_line_MHz": 5.29}, "Al": {"Vzz_1e21_V_per_m2": -1.29, "asymmetry": 0.67, "isotope": "27Al", "quadrupole_coupling_size_MHz": 4.56, "highest_NQR_line_MHz": 1.28}}}, "structure": {"cell": {"a": 7.084, "c": 3.586}, "sites": [["Zr", "3f", 0.3996, 0, 0], ["Pd", "2d", "1/3", "2/3", 0.5], ["Cu", "1a", 0, 0, 0], ["Al", "3g", 0.7537, 0, 0.5]], "relaxed_in": "r²SCAN", "starting_structure": "a calculated one from the Alexandria database"}, "ground_state": {"method": "r²SCAN", "program": "our DFT code", "energy_above_hull_meV_per_atom": 35, "magnetic_order": "none"}, "notes_on_the_results": {"notes": ["By Löwdin's projections, Cu's d orbitals hold 9.66 electrons, and dxy + dx²−y² − (dxz + dyz)/2 − dz² is −0.02, with z along the axis of Vzz. These counts move charge from anions to cations, so they compare only between sites with like neighbours, and to about 0.03 electron. A positive imbalance makes Vzz more positive, but uneven p orbitals, which aren't counted, often outweigh it.", "At Zr, Pd and Al, a coarser mesh of k-points may change the gradient by up to a quarter, or by 0.04 × 10²¹ V/m² where it is small."]}, "run_times": {"this_property": ["Our DFT code, r²SCAN single point with electric field gradients (9 atoms, 3,312 k-points): 17 s on 16 vCPUs (AMD EPYC).", "Our DFT code, r²SCAN single point with electric field gradients (9 atoms, 1,458 k-points): 33 s on 4 vCPUs (AMD EPYC).", "Our DFT code, r²SCAN single point (9 atoms, 686 k-points): 26 s on 4 vCPUs (AMD EPYC).", "Together these used 8.5 vCPU-minutes."]}}